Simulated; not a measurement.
{"material": "amorphous SiO₂ on GaSb", "family": "amorphous insulators on silicon, germanium and other cubic channels", "design": {"channel": "GaSb", "host": "Si", "guest": null, "share": 0.4, "nitrogen": 0}, "what": "one periodic stack of amorphous SiO₂ and GaSb(001), with two interfaces", "formula": "Ga48O128Sb40Si58", "method": "A stack is periodic, with two abrupt interfaces on GaSb(001), and has no native oxide, interlayer, hydrogen or fixed charge. Both of the channel's faces end in Ga. The insulator has just enough extra anions to take the electrons of the faces' cut bonds. The insulator was melted and quenched between the faces by the learned potential PET-MAD, with every mass set to 25 u, under restraints that keep the channel whole, its back bonds free of anions, the anions apart and the film unpolarised. Then r²SCAN relaxed it for up to about eight steps at one k-point, with the channel's inner planes held, and lined up the two sides by the potentials at their atoms. The insulator's edges are medians over 6 cells of the glass alone, which PET-MAD quenched and r²SCAN relaxed. They are from PBE0 with 1/ε∞ of exact exchange, in one snapshot of PET-MAD's zero-point and 300 K vibrations. The channel's edges are HSE06's at r²SCAN's lattice, with the valence edge raised as spin–orbit coupling raises r²SCAN's. The code is our DFT code, but for the channel's lattice and spin–orbit shift and the glass's ε∞, which are VASP's.", "check_against_measurements": {"summary": "This method failed its check, against internal photoemission from one group on 12 channels and photoemission from seven groups on silicon. Between channels, a change in the insulator's conduction edge over the channel's valence edge was 0.68 eV off (root mean square), where 0.5 was allowed and predicting no change gives 0.70. A change of insulator was 0.69 eV off for electrons, against 0.64, and 0.87 for holes, against 0.92. Without silica, both were about twice as far off as predicting no change. Against internal photoemission, the conduction edges of insulators other than silica lay 0.5 eV too low on silicon, on average, and 0.5 eV too high on germanium. Barriers for holes were 0.7 eV too high on average, and Al₂O₃'s and HfO₂'s on silicon 0.9 to 2.3 eV too high. Nine of the alloy channels weren't compared, SiGe among them. The channel's gap, which the barrier for electrons subtracts, is unchecked, as are the density, the permittivity and the bonds.", "properties": {}}, "caveats": ["The potential feels no long-range field, and it sets where the ions near the interface end up, and so the interface's dipole. Melting eight pairs again in r²SCAN moved their mean barriers by up to 0.7 eV, and the standard errors leave that out.", "A stack has a gap if r²SCAN gives it over 0.3 eV at its one k-point. The others are averaged in, and the mean is unsound if they are the majority.", "By our own rule, a cell is partly crystallised if its cations' strongest Bragg peak is over half a perfect crystal's. Glassy ones have 0.15 to 0.4 of it, and some lie between.", "The hybrid's gaps of these glasses can miss those of real films by about 2 eV either way. Silica's is 9.9 eV against a measured 8.9 (Afanas'ev and Stesmans, 2000)."], "this_stack": {"electron_barrier_ev": 3.217, "hole_barrier_ev": 6.096, "r2scan_gap_at_one_k_point_ev": 1.143}, "mean_of_all_stacks": {"electron_barrier_ev": 3.884, "hole_barrier_ev": 5.429, "percent_with_a_gap": 70.0}, "partly_crystallised": false, "strongest_bragg_peak_of_the_cations": 0.149, "mean_atom_of_the_channel_faces": {"bonds_to_insulator_anions": 1.75, "bonds_to_insulator_cations": 0.125, "bonds_along_the_face": 0.0, "share_with_under_four_bonds": 0.312}, "largest_force_left_ev_angstrom": 0.097, "quench_ps": 13.8, "structure_from_learned_potential": {"lattice_angstrom": [[12.272, 0.0, 0.0], [0.0, 12.272, 0.0], [0.0, 0.0, 34.352]], "sites_fractional": [["Ga", 0.0111, 0.0116, 0.4553], ["Ga", 0.2749, 0.2811, 0.4377], ["Ga", 0.958, 0.4887, 0.4444], ["Ga", 0.2804, 0.7669, 0.4471], ["Ga", 0.5067, 0.0204, 0.4265], ["Ga", 0.7722, 0.2913, 0.4525], ["Ga", 0.5495, 0.5504, 0.435], ["Ga", 0.7252, 0.7441, 0.458], ["Sb", 0.1195, 0.3894, 0.4017], ["Sb", 0.3645, 0.1366, 0.392], ["Sb", 0.1349, 0.8884, 0.4068], ["Sb", 0.3856, 0.637, 0.3986], ["Sb", 0.6343, 0.3786, 0.4019], ["Sb", 0.8766, 0.1318, 0.409], ["Sb", 0.6367, 0.8733, 0.4014], ["Sb", 0.8664, 0.6447, 0.4046], ["Ga", 0.0003, 0.25, 0.3598], ["Ga", 0.2429, 0.9963, 0.3548], ["Ga", 0.0085, 0.7575, 0.3608], ["Ga", 0.2532, 0.5051, 0.3576], ["Ga", 0.508, 0.2599, 0.3555], ["Ga", 0.7605, 0.0084, 0.3591], ["Ga", 0.5089, 0.7575, 0.3552], ["Ga", 0.7558, 0.5075, 0.3577], ["Sb", 0.125, 0.125, 0.3126], ["Sb", 0.375, 0.375, 0.3126], ["Sb", 0.125, 0.625, 0.3126], ["Sb", 0.375, 0.875, 0.3126], ["Sb", 0.625, 0.125, 0.3126], ["Sb", 0.875, 0.375, 0.3126], ["Sb", 0.625, 0.625, 0.3126], ["Sb", 0.875, 0.875, 0.3126], ["Ga", 0.0, 0.0, 0.2679], ["Ga", 0.25, 0.25, 0.2679], ["Ga", 0.0, 0.5, 0.2679], ["Ga", 0.25, 0.75, 0.2679], ["Ga", 0.5, 0.0, 0.2679], ["Ga", 0.75, 0.25, 0.2679], ["Ga", 0.5, 0.5, 0.2679], ["Ga", 0.75, 0.75, 0.2679], ["Sb", 0.125, 0.375, 0.2233], ["Sb", 0.375, 0.125, 0.2233], ["Sb", 0.125, 0.875, 0.2233], ["Sb", 0.375, 0.625, 0.2233], ["Sb", 0.625, 0.375, 0.2233], ["Sb", 0.875, 0.125, 0.2233], ["Sb", 0.625, 0.875, 0.2233], ["Sb", 0.875, 0.625, 0.2233], ["Ga", 0.0, 0.25, 0.1786], ["Ga", 0.25, 0.0, 0.1786], ["Ga", 0.0, 0.75, 0.1786], ["Ga", 0.25, 0.5, 0.1786], ["Ga", 0.5, 0.25, 0.1786], ["Ga", 0.75, 0.0, 0.1786], ["Ga", 0.5, 0.75, 0.1786], ["Ga", 0.75, 0.5, 0.1786], ["Sb", 0.125, 0.125, 0.134], ["Sb", 0.375, 0.375, 0.134], ["Sb", 0.125, 0.625, 0.134], ["Sb", 0.375, 0.875, 0.134], ["Sb", 0.625, 0.125, 0.134], ["Sb", 0.875, 0.375, 0.134], ["Sb", 0.625, 0.625, 0.134], ["Sb", 0.875, 0.875, 0.134], ["Ga", 0.0002, 0.0043, 0.0882], ["Ga", 0.2442, 0.2519, 0.0916], ["Ga", 0.9899, 0.5059, 0.0898], ["Ga", 0.2524, 0.7449, 0.0873], ["Ga", 0.5056, 0.9951, 0.0902], ["Ga", 0.7511, 0.247, 0.0881], ["Ga", 0.4958, 0.5033, 0.0881], ["Ga", 0.7532, 0.7453, 0.0892], ["Sb", 0.1173, 0.3749, 0.0479], ["Sb", 0.3769, 0.1295, 0.0513], ["Sb", 0.1221, 0.8737, 0.0445], ["Sb", 0.3748, 0.6228, 0.0392], ["Sb", 0.6248, 0.3761, 0.0443], ["Sb", 0.8688, 0.1175, 0.0407], ["Sb", 0.624, 0.8668, 0.0454], ["Sb", 0.8915, 0.6433, 0.0433], ["Ga", 0.9687, 0.279, 0.003], ["Ga", 0.2748, 0.9839, 0.0109], ["Ga", 0.0123, 0.8039, 0.9818], ["Ga", 0.2557, 0.4733, 0.0012], ["Ga", 0.4741, 0.2678, 0.0057], ["Ga", 0.7798, 0.9429, 0.0006], ["Ga", 0.5323, 0.7259, 0.9955], ["Ga", 0.7212, 0.5503, 0.0146], ["Si", 0.9618, 0.6103, 0.5357], ["Si", 0.8644, 0.6487, 0.8208], ["O", 0.3949, 0.8573, 0.7765], ["O", 0.907, 0.3809, 0.6809], ["Si", 0.3842, 0.3743, 0.7384], ["O", 0.3706, 0.5936, 0.9085], ["O", 0.8822, 0.3811, 0.465], ["O", 0.8848, 0.4549, 0.7689], ["Si", 0.884, 0.9776, 0.7717], ["Si", 0.802, 0.0172, 0.9162], ["O", 0.5991, 0.8972, 0.6091], ["O", 0.2346, 0.1202, 0.5459], ["O", 0.054, 0.2374, 0.5439], ["O", 0.5175, 0.9192, 0.5095], ["O", 0.9205, 0.1328, 0.592], ["O", 0.0857, 0.7306, 0.6555], ["O", 0.6148, 0.1011, 0.6321], ["O", 0.2564, 0.2228, 0.9275], ["O", 0.3505, 0.9527, 0.969], ["Si", 0.5513, 0.7762, 0.6001], ["O", 0.9639, 0.8689, 0.768], ["O", 0.9525, 0.6506, 0.7797], ["O", 0.326, 0.3914, 0.7807], ["Si", 0.1446, 0.1743, 0.5179], ["Si", 0.8042, 0.7109, 0.6999], ["Si", 0.5409, 0.0488, 0.5119], ["O", 0.87, 0.6006, 0.7111], ["O", 0.3985, 0.0768, 0.6829], ["O", 0.7797, 0.9883, 0.7429], ["Si", 0.6258, 0.4262, 0.7393], ["Si", 0.6939, 0.3224, 0.8174], ["O", 0.5213, 0.1001, 0.4691], ["O", 0.2941, 0.6422, 0.6556], ["O", 0.9578, 0.0826, 0.7596], ["Si", 0.9199, 0.4221, 0.9229], ["O", 0.3169, 0.1004, 0.8678], ["O", 0.1486, 0.0418, 0.9122], ["Si", 0.3067, 0.1085, 0.6508], ["Si", 0.0945, 0.5849, 0.9441], ["O", 0.3346, 0.9327, 0.5498], ["Si", 0.89, 0.8897, 0.8533], ["O", 0.288, 0.717, 0.8526], ["Si", 0.6544, 0.9953, 0.7271], ["O", 0.1205, 0.3745, 0.6661], ["Si", 0.0294, 0.3775, 0.6997], ["O", 0.8265, 0.3152, 0.8195], ["Si", 0.707, 0.6101, 0.6262], ["Si", 0.0667, 0.0143, 0.6622], ["O", 0.4741, 0.9966, 0.8277], ["O", 0.7308, 0.6871, 0.6628], ["Si", 0.5826, 0.4333, 0.6029], ["O", 0.7918, 0.984, 0.6249], ["O", 0.0564, 0.5866, 0.5682], ["O", 0.8878, 0.3484, 0.576], ["O", 0.8586, 0.5313, 0.5389], ["O", 0.1783, 0.6506, 0.4471], ["O", 0.4856, 0.739, 0.639], ["O", 0.1949, 0.7475, 0.5943], ["O", 0.1532, 0.6341, 0.9047], ["O", 0.5888, 0.1113, 0.7206], ["O", 0.1352, 0.7517, 0.8016], ["O", 0.8978, 0.798, 0.6889], ["O", 0.4207, 0.2508, 0.7294], ["O", 0.8049, 0.907, 0.8884], ["Si", 0.0371, 0.7619, 0.7719], ["O", 0.6673, 0.0663, 0.5233], ["Si", 0.665, 0.9793, 0.6378], ["Si", 0.0931, 0.329, 0.8582], ["O", 0.6516, 0.6903, 0.594], ["O", 0.6289, 0.634, 0.4658], ["O", 0.627, 0.6171, 0.9841], ["O", 0.367, 0.3735, 0.4667], ["O", 0.4244, 0.9311, 0.8976], ["O", 0.3274, 0.3715, 0.5479], ["O", 0.9308, 0.0481, 0.9236], ["O", 0.9011, 0.7583, 0.8421], ["Si", 0.3847, 0.7367, 0.6686], ["O", 0.2766, 0.5653, 0.5717], ["Si", 0.8844, 0.8537, 0.5197], ["O", 0.0736, 0.728, 0.7287], ["Si", 0.4675, 0.9651, 0.7828], ["O", 0.031, 0.3631, 0.8177], ["O", 0.7587, 0.2608, 0.6446], ["O", 0.1773, 0.6898, 0.5213], ["O", 0.9145, 0.3409, 0.9601], ["O", 0.3462, 0.3565, 0.9846], ["Si", 0.4552, 0.1271, 0.722], ["Si", 0.2127, 0.1424, 0.8929], ["Si", 0.4358, 0.4905, 0.891], ["O", 0.8167, 0.5457, 0.6115], ["O", 0.6716, 0.5467, 0.7477], ["O", 0.6557, 0.9416, 0.6834], ["Si", 0.4334, 0.0362, 0.8704], ["O", 0.1736, 0.4871, 0.9579], ["O", 0.831, 0.2096, 0.7155], ["O", 0.6439, 0.2116, 0.8343], ["Si", 0.6582, 0.2183, 0.6179], ["O", 0.0061, 0.9663, 0.6235], ["O", 0.8467, 0.9627, 0.8164], ["Si", 0.9298, 0.2294, 0.5601], ["Si", 0.4172, 0.8479, 0.5278], ["O", 0.2823, 0.235, 0.6578], ["O", 0.961, 0.9061, 0.4869], ["O", 0.0336, 0.2713, 0.7283], ["O", 0.6472, 0.3428, 0.7746], ["O", 0.2087, 0.4865, 0.4985], ["Si", 0.6695, 0.4199, 0.8922], ["O", 0.0785, 0.6716, 0.9783], ["O", 0.5659, 0.4993, 0.9018], ["O", 0.2918, 0.7859, 0.9258], ["Si", 0.6375, 0.1811, 0.8808], ["Si", 0.8128, 0.4584, 0.575], ["Si", 0.4255, 0.7393, 0.7597], ["Si", 0.6666, 0.6654, 0.7668], ["O", 0.7415, 0.6618, 0.8059], ["O", 0.3601, 0.787, 0.4917], ["O", 0.768, 0.821, 0.5002], ["O", 0.0488, 0.4907, 0.7247], ["O", 0.6825, 0.4334, 0.5709], ["O", 0.8721, 0.8307, 0.9939], ["O", 0.0095, 0.9323, 0.8659], ["O", 0.6978, 0.2147, 0.5733], ["Si", 0.21, 0.7396, 0.6408], ["O", 0.8929, 0.5294, 0.8377], ["O", 0.5626, 0.3108, 0.6191], ["O", 0.5835, 0.936, 0.7612], ["O", 0.1007, 0.0983, 0.484], ["Si", 0.3926, 0.8661, 0.937], ["O", 0.4962, 0.4437, 0.7335], ["Si", 0.899, 0.0026, 0.5983], ["Si", 0.2866, 0.3822, 0.5039], ["O", 0.0179, 0.573, 0.492], ["O", 0.729, 0.7471, 0.7364], ["Si", 0.9439, 0.5474, 0.7438], ["O", 0.544, 0.7012, 0.7756], ["O", 0.2121, 0.2717, 0.4933], ["Si", 0.3429, 0.4582, 0.5838], ["O", 0.0523, 0.8696, 0.9375], ["O", 0.1195, 0.2018, 0.8663], ["O", 0.5257, 0.117, 0.887], ["Si", 0.2406, 0.6738, 0.8119], ["Si", 0.275, 0.6819, 0.8984], ["O", 0.2055, 0.5475, 0.8146], ["O", 0.9729, 0.5395, 0.9325], ["O", 0.6198, 0.5156, 0.6374], ["O", 0.9945, 0.1087, 0.6823], ["O", 0.3542, 0.0818, 0.608], ["O", 0.9363, 0.7374, 0.5348], ["Si", 0.0362, 0.9728, 0.9109], ["O", 0.402, 0.4823, 0.8446], ["O", 0.4548, 0.1063, 0.5416], ["O", 0.3277, 0.6665, 0.7764], ["Si", 0.1762, 0.6464, 0.5658], ["O", 0.4091, 0.0617, 0.7591], ["O", 0.4726, 0.773, 0.562], ["O", 0.1893, 0.0497, 0.6532], ["Si", 0.9108, 0.4133, 0.8132], ["O", 0.8555, 0.1849, 0.5241], ["O", 0.6404, 0.2956, 0.9045], ["O", 0.6683, 0.4267, 0.8446], ["O", 0.4719, 0.4811, 0.5846], ["O", 0.7449, 0.1123, 0.8909], ["Si", 0.2898, 0.4462, 0.8222], ["O", 0.6942, 0.3781, 0.7029], ["O", 0.8831, 0.9338, 0.5582], ["O", 0.2962, 0.4168, 0.6243], ["Si", 0.7957, 0.3084, 0.6864], ["Si", 0.0294, 0.7948, 0.6908], ["O", 0.2927, 0.8336, 0.6586], ["O", 0.4275, 0.7328, 0.7126], ["Si", 0.3624, 0.2913, 0.942], ["O", 0.3029, 0.4099, 0.7033], ["O", 0.7343, 0.0014, 0.9551], ["O", 0.0736, 0.9167, 0.6938], ["O", 0.4637, 0.2166, 0.9559], ["Si", 0.1515, 0.6004, 0.4881], ["O", 0.7926, 0.4449, 0.9085], ["O", 0.2167, 0.3745, 0.8522], ["Si", 0.3434, 0.0604, 0.562], ["O", 0.4942, 0.7955, 0.9516], ["O", 0.0034, 0.3691, 0.8904], ["Si", 0.7229, 0.1856, 0.5284], ["Si", 0.2521, 0.3605, 0.6635], ["O", 0.6835, 0.2662, 0.4944], ["Si", 0.9547, 0.1652, 0.7226], ["O", 0.3923, 0.3776, 0.909]]}, "structure_after_r2scan": {"lattice_angstrom": [[12.272, 0.0, 0.0], [0.0, 12.272, 0.0], [0.0, 0.0, 34.352]], "sites_fractional": [["Ga", 0.0086, 0.0001, 0.4552], ["Ga", 0.2716, 0.2737, 0.4353], ["Ga", 0.9548, 0.4795, 0.4425], ["Ga", 0.2792, 0.7557, 0.4452], ["Ga", 0.5038, 0.0171, 0.4265], ["Ga", 0.7726, 0.2849, 0.4518], ["Ga", 0.5474, 0.544, 0.4355], ["Ga", 0.7185, 0.7389, 0.459], ["Sb", 0.1176, 0.3853, 0.401], ["Sb", 0.3637, 0.1311, 0.3909], ["Sb", 0.1338, 0.8813, 0.4072], ["Sb", 0.3883, 0.6322, 0.3974], ["Sb", 0.6344, 0.3756, 0.4023], ["Sb", 0.877, 0.1261, 0.41], ["Sb", 0.636, 0.8714, 0.4027], ["Sb", 0.8632, 0.6407, 0.4058], ["Ga", 0.9975, 0.2455, 0.3594], ["Ga", 0.2386, 0.9915, 0.3544], ["Ga", 0.0049, 0.7532, 0.3608], ["Ga", 0.252, 0.5037, 0.3572], ["Ga", 0.5076, 0.2592, 0.3554], ["Ga", 0.7592, 0.007, 0.3591], ["Ga", 0.5099, 0.7579, 0.3549], ["Ga", 0.7543, 0.5069, 0.3576], ["Sb", 0.125, 0.125, 0.3126], ["Sb", 0.375, 0.375, 0.3126], ["Sb", 0.125, 0.625, 0.3126], ["Sb", 0.375, 0.875, 0.3126], ["Sb", 0.625, 0.125, 0.3126], ["Sb", 0.875, 0.375, 0.3126], ["Sb", 0.625, 0.625, 0.3126], ["Sb", 0.875, 0.875, 0.3126], ["Ga", 0.0, 0.0, 0.2679], ["Ga", 0.25, 0.25, 0.2679], ["Ga", 0.0, 0.5, 0.2679], ["Ga", 0.25, 0.75, 0.2679], ["Ga", 0.5, 0.0, 0.2679], ["Ga", 0.75, 0.25, 0.2679], ["Ga", 0.5, 0.5, 0.2679], ["Ga", 0.75, 0.75, 0.2679], ["Sb", 0.125, 0.375, 0.2233], ["Sb", 0.375, 0.125, 0.2233], ["Sb", 0.125, 0.875, 0.2233], ["Sb", 0.375, 0.625, 0.2233], ["Sb", 0.625, 0.375, 0.2233], ["Sb", 0.875, 0.125, 0.2233], ["Sb", 0.625, 0.875, 0.2233], ["Sb", 0.875, 0.625, 0.2233], ["Ga", 0.0, 0.25, 0.1786], ["Ga", 0.25, 0.0, 0.1786], ["Ga", 0.0, 0.75, 0.1786], ["Ga", 0.25, 0.5, 0.1786], ["Ga", 0.5, 0.25, 0.1786], ["Ga", 0.75, 0.0, 0.1786], ["Ga", 0.5, 0.75, 0.1786], ["Ga", 0.75, 0.5, 0.1786], ["Sb", 0.125, 0.125, 0.134], ["Sb", 0.375, 0.375, 0.134], ["Sb", 0.125, 0.625, 0.134], ["Sb", 0.375, 0.875, 0.134], ["Sb", 0.625, 0.125, 0.134], ["Sb", 0.875, 0.375, 0.134], ["Sb", 0.625, 0.625, 0.134], ["Sb", 0.875, 0.875, 0.134], ["Ga", 0.0005, 0.0039, 0.0881], ["Ga", 0.2445, 0.251, 0.0914], ["Ga", 0.9903, 0.5054, 0.0902], ["Ga", 0.2531, 0.7437, 0.0874], ["Ga", 0.5061, 0.9949, 0.0903], ["Ga", 0.7512, 0.2458, 0.088], ["Ga", 0.4967, 0.501, 0.0879], ["Ga", 0.7527, 0.7462, 0.0893], ["Sb", 0.1159, 0.3735, 0.0474], ["Sb", 0.3759, 0.1266, 0.0504], ["Sb", 0.1189, 0.868, 0.0446], ["Sb", 0.3726, 0.6185, 0.039], ["Sb", 0.6254, 0.3735, 0.0433], ["Sb", 0.8675, 0.1151, 0.0398], ["Sb", 0.624, 0.8665, 0.0449], ["Sb", 0.8938, 0.6433, 0.0438], ["Ga", 0.9689, 0.2762, 0.0028], ["Ga", 0.2725, 0.9786, 0.0114], ["Ga", 0.0112, 0.7979, 0.9813], ["Ga", 0.2534, 0.4683, 0.0004], ["Ga", 0.4734, 0.2647, 0.0054], ["Ga", 0.7792, 0.9421, 0.9995], ["Ga", 0.5302, 0.7214, 0.9974], ["Ga", 0.7234, 0.5494, 0.0159], ["Si", 0.9619, 0.6017, 0.5342], ["Si", 0.8679, 0.64, 0.8183], ["O", 0.3988, 0.85, 0.7744], ["O", 0.9085, 0.3691, 0.6786], ["Si", 0.3873, 0.3651, 0.7364], ["O", 0.3742, 0.5884, 0.9055], ["O", 0.8817, 0.3745, 0.466], ["O", 0.888, 0.4456, 0.7664], ["Si", 0.887, 0.9676, 0.7697], ["Si", 0.8032, 0.0086, 0.914], ["O", 0.6012, 0.8852, 0.6077], ["O", 0.2369, 0.111, 0.5468], ["O", 0.0554, 0.2255, 0.5454], ["O", 0.5158, 0.9116, 0.5074], ["O", 0.9174, 0.1229, 0.5918], ["O", 0.0881, 0.7262, 0.6517], ["O", 0.6156, 0.0889, 0.6311], ["O", 0.259, 0.2168, 0.9257], ["O", 0.345, 0.9446, 0.9689], ["Si", 0.5531, 0.7652, 0.5972], ["O", 0.966, 0.8586, 0.7651], ["O", 0.9556, 0.641, 0.777], ["O", 0.3304, 0.3812, 0.7789], ["Si", 0.1438, 0.1607, 0.5186], ["Si", 0.8052, 0.6996, 0.6966], ["Si", 0.5397, 0.0409, 0.5108], ["O", 0.8717, 0.5903, 0.7085], ["O", 0.3982, 0.0649, 0.6835], ["O", 0.7826, 0.9779, 0.741], ["Si", 0.6279, 0.4178, 0.737], ["Si", 0.6956, 0.3145, 0.8151], ["O", 0.5143, 0.0972, 0.4695], ["O", 0.294, 0.6363, 0.6545], ["O", 0.9594, 0.074, 0.7583], ["Si", 0.9232, 0.4152, 0.9208], ["O", 0.3195, 0.0906, 0.8667], ["O", 0.1493, 0.0366, 0.9109], ["Si", 0.3085, 0.0967, 0.6504], ["Si", 0.0964, 0.5798, 0.9414], ["O", 0.3358, 0.9218, 0.549], ["Si", 0.8935, 0.8803, 0.8517], ["O", 0.2903, 0.7096, 0.8494], ["Si", 0.657, 0.9849, 0.7256], ["O", 0.1229, 0.3604, 0.6642], ["Si", 0.0309, 0.3665, 0.6973], ["O", 0.8282, 0.3071, 0.8172], ["Si", 0.7048, 0.5969, 0.6237], ["Si", 0.0664, 0.0062, 0.6611], ["O", 0.4771, 0.9834, 0.8277], ["O", 0.7281, 0.6723, 0.661], ["Si", 0.5814, 0.4198, 0.5998], ["O", 0.7936, 0.9715, 0.6248], ["O", 0.0563, 0.5779, 0.5671], ["O", 0.8875, 0.3373, 0.5749], ["O", 0.8588, 0.5221, 0.5378], ["O", 0.1788, 0.6379, 0.4453], ["O", 0.4871, 0.7272, 0.6361], ["O", 0.1993, 0.7377, 0.5911], ["O", 0.1564, 0.6277, 0.9019], ["O", 0.5917, 0.1011, 0.7192], ["O", 0.1393, 0.7424, 0.7972], ["O", 0.8977, 0.7869, 0.6848], ["O", 0.4261, 0.2422, 0.728], ["O", 0.8073, 0.8977, 0.8864], ["Si", 0.0396, 0.7521, 0.7681], ["O", 0.6676, 0.0562, 0.5209], ["Si", 0.6662, 0.9673, 0.6364], ["Si", 0.0958, 0.321, 0.8561], ["O", 0.6528, 0.6787, 0.5914], ["O", 0.6219, 0.6298, 0.467], ["O", 0.6274, 0.6156, 0.9862], ["O", 0.3623, 0.3607, 0.4666], ["O", 0.4283, 0.9253, 0.8984], ["O", 0.318, 0.3564, 0.5472], ["O", 0.9317, 0.0403, 0.9212], ["O", 0.9047, 0.7489, 0.84], ["Si", 0.3867, 0.7301, 0.6657], ["O", 0.2763, 0.5533, 0.5706], ["Si", 0.8801, 0.8427, 0.5192], ["O", 0.0725, 0.7168, 0.7248], ["Si", 0.4718, 0.9566, 0.7824], ["O", 0.0333, 0.3536, 0.8155], ["O", 0.7584, 0.2479, 0.6433], ["O", 0.1785, 0.6766, 0.5191], ["O", 0.9184, 0.3375, 0.9589], ["O", 0.3447, 0.3515, 0.9837], ["Si", 0.4585, 0.1178, 0.7212], ["Si", 0.2156, 0.1353, 0.8914], ["Si", 0.4385, 0.4835, 0.8891], ["O", 0.8147, 0.5315, 0.6103], ["O", 0.6746, 0.5376, 0.7457], ["O", 0.6561, 0.9298, 0.6822], ["Si", 0.4362, 0.0272, 0.87], ["O", 0.1751, 0.4827, 0.9561], ["O", 0.831, 0.2013, 0.7147], ["O", 0.6452, 0.2038, 0.832], ["Si", 0.6586, 0.2057, 0.6161], ["O", 0.0075, 0.958, 0.6224], ["O", 0.8513, 0.9525, 0.8145], ["Si", 0.9297, 0.2179, 0.5592], ["Si", 0.4171, 0.8385, 0.5256], ["O", 0.2881, 0.2243, 0.6566], ["O", 0.9517, 0.8929, 0.4849], ["O", 0.0343, 0.2623, 0.7269], ["O", 0.6484, 0.3345, 0.7724], ["O", 0.2014, 0.472, 0.4978], ["Si", 0.6726, 0.4122, 0.89], ["O", 0.0782, 0.6665, 0.9755], ["O", 0.5689, 0.4914, 0.8997], ["O", 0.2936, 0.7794, 0.9231], ["Si", 0.64, 0.1731, 0.8785], ["Si", 0.8128, 0.447, 0.5729], ["Si", 0.4296, 0.7329, 0.7567], ["Si", 0.6702, 0.657, 0.7642], ["O", 0.7453, 0.654, 0.8033], ["O", 0.3579, 0.7777, 0.4903], ["O", 0.7609, 0.8092, 0.503], ["O", 0.0508, 0.4807, 0.7218], ["O", 0.6827, 0.4209, 0.5686], ["O", 0.8712, 0.8309, 0.9914], ["O", 0.0129, 0.9216, 0.8648], ["O", 0.6993, 0.2004, 0.572], ["Si", 0.213, 0.7334, 0.6375], ["O", 0.8968, 0.5208, 0.835], ["O", 0.5633, 0.2982, 0.6174], ["O", 0.5878, 0.9282, 0.7607], ["O", 0.0955, 0.0776, 0.4883], ["Si", 0.3917, 0.8596, 0.9372], ["O", 0.4983, 0.4359, 0.7313], ["Si", 0.8991, 0.9924, 0.5973], ["Si", 0.2791, 0.3674, 0.5027], ["O", 0.0158, 0.5661, 0.4907], ["O", 0.733, 0.7379, 0.7337], ["Si", 0.9463, 0.5377, 0.7409], ["O", 0.5477, 0.6939, 0.7728], ["O", 0.2057, 0.2568, 0.4923], ["Si", 0.3411, 0.4447, 0.5816], ["O", 0.0551, 0.8655, 0.9375], ["O", 0.1244, 0.1944, 0.8639], ["O", 0.5276, 0.1107, 0.8854], ["Si", 0.2448, 0.6657, 0.8086], ["Si", 0.2778, 0.6759, 0.8955], ["O", 0.2102, 0.5393, 0.8114], ["O", 0.976, 0.5333, 0.9289], ["O", 0.6155, 0.5039, 0.6343], ["O", 0.9933, 0.0998, 0.6811], ["O", 0.3556, 0.0657, 0.6082], ["O", 0.9355, 0.7283, 0.5347], ["Si", 0.0383, 0.9655, 0.9096], ["O", 0.4055, 0.4734, 0.8425], ["O", 0.458, 0.0949, 0.543], ["O", 0.3327, 0.6588, 0.7735], ["Si", 0.177, 0.6349, 0.5634], ["O", 0.4153, 0.0561, 0.7597], ["O", 0.4746, 0.7633, 0.5595], ["O", 0.1894, 0.0423, 0.6539], ["Si", 0.9135, 0.4042, 0.8107], ["O", 0.8569, 0.1726, 0.5231], ["O", 0.6439, 0.2877, 0.9022], ["O", 0.6704, 0.4188, 0.8424], ["O", 0.4706, 0.4646, 0.5808], ["O", 0.7468, 0.1033, 0.8881], ["Si", 0.2935, 0.4378, 0.8201], ["O", 0.6962, 0.3697, 0.7007], ["O", 0.8832, 0.9236, 0.5577], ["O", 0.2998, 0.4075, 0.6235], ["Si", 0.7965, 0.2978, 0.6844], ["Si", 0.0293, 0.786, 0.6873], ["O", 0.2964, 0.8277, 0.6548], ["O", 0.4305, 0.7294, 0.7097], ["Si", 0.3635, 0.2866, 0.9412], ["O", 0.3035, 0.3983, 0.702], ["O", 0.7346, 0.9951, 0.9528], ["O", 0.0723, 0.9078, 0.6925], ["O", 0.4651, 0.2132, 0.9554], ["Si", 0.1496, 0.5876, 0.4859], ["O", 0.7957, 0.4367, 0.9061], ["O", 0.2189, 0.3683, 0.8501], ["Si", 0.345, 0.0486, 0.5618], ["O", 0.4916, 0.7898, 0.9532], ["O", 0.0064, 0.3604, 0.8883], ["Si", 0.724, 0.1747, 0.5266], ["Si", 0.2548, 0.3489, 0.6619], ["O", 0.6849, 0.2596, 0.4944], ["Si", 0.9548, 0.1566, 0.7213], ["O", 0.3937, 0.3728, 0.908]]}, "definitions": "The barrier for holes is the channel's valence edge less the insulator's, and that for electrons is the insulator's conduction edge less the channel's. By our own rule, the glass's valence edge passes over one filled level for every 20 anions, which in oxides usually puts it 0.2 to 0.7 eV under the highest, and with nitrogen can put it further. Its conduction edge passes over up to as many empty levels that are spread over fewer than ten atoms.", "run_times": ["r²SCAN and HSE06 on the channel's crystal in our DFT code (8 atoms): 64 s on 16 vCPUs (AMD EPYC).", "melt, quench and vibrations of the glass with PET-MAD, 6 runs (117 atoms): 2,438 to 2,602 s each on 4 vCPUs (AMD EPYC).", "r²SCAN relaxation of the glass in our DFT code, 6 runs (117 atoms): 114 to 294 s each on 16 vCPUs (AMD EPYC, Intel Xeon).", "levels of the glass in our DFT code, once with HSE06 and twice with dielectric-dependent PBE0, 6 runs (117 atoms): 205 to 374 s each on 16 vCPUs (AMD EPYC, Intel Xeon).", "melt and quench of the insulator on the channel with PET-MAD, 10 runs (274 atoms): 615 to 1,414 s each on 16 vCPUs (AMD EPYC, Intel Xeon).", "r²SCAN relaxation of the stack in our DFT code, 10 runs (274 atoms): 260 to 654 s each on 16 vCPUs (AMD EPYC, Intel Xeon)."]}